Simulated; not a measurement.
{"formula": "Sc2NbZn6", "space_group": "P6/mmm", "property": "plasma frequency and Fermi velocity", "method": {"name": "r²SCAN", "program": "The DFT code and BoltzTraP2 26.3.1", "known_error": "In our tests on 28 metals, its plasma frequencies missed the measured ones by 13% in the median and were mostly too high, most of all in the magnets Fe and FeSn, at 1.7 and 2.6 times the measured."}, "notes": ["BoltzTraP2 interpolated the bands from 132 irreducible k-points. The sums over the Fermi surface are at 300 K, without spin–orbit coupling. The plasma frequency is Drude's, unscreened. All electrons are taken to have one mean free path λ, which isn't calculated. Correlations that make electrons heavier are left out."], "structure": {"cell": {"a": 7.407, "c": 3.089}, "sites": [["Sc", "2c", "1/3", "2/3", 0], ["Nb", "1a", 0, 0, 0], ["Zn", "6k", 0.3298, 0, 0.5]], "relaxed_in": "r²SCAN", "starting_structure": "a calculated one from the Alexandria database"}, "values": {"plasma_frequency_eV": 3.98, "rms_fermi_velocity_1e5_m_per_s": 4.4, "resistivity_times_mean_free_path_1e-16_ohm_m2": 14.2, "lowest_plasma_frequency_eV": 3.39, "highest_plasma_frequency_eV": 4.96, "resistivity_times_mean_free_path_along_best_axis_1e-16_ohm_m2": 8.27, "resistivity_times_mean_free_path_along_worst_axis_1e-16_ohm_m2": 22.2}, "ground_state": {"method": "r²SCAN", "program": "dft", "energy_above_hull_meV_per_atom": 49, "magnetic_order": "none"}, "notes_on_the_results": {"notes": ["The plasma frequency is 3.39 eV in the ab plane and 4.96 along c, with a root mean square of 3.98. On their own k-mesh, these sums have 0.51 states per eV and atom at the Fermi level.", "The resistivity times λ is 22.2 × 10⁻¹⁶ Ω m² in the ab plane and 8.27 along c, with a harmonic mean of 14.2."]}, "run_times": {"this_property": ["r²SCAN single point with band energies, 2 runs (9 atoms, 351 k-points): 17 s (bands at 64 k-points) and 21 s (bands at 132 k-points) on 4 vCPUs (AMD EPYC).", "r²SCAN single point with band energies (9 atoms, 351 k-points, bands at 320 k-points): 12 s on 16 vCPUs (AMD EPYC).", "BoltzTraP2, band interpolation and Boltzmann transport, 2 runs (9 atoms, 7 bands): 4 s (64 irreducible k-points) and 5 s (132 irreducible k-points) on 4 vCPUs (AMD EPYC).", "Together these used 6.3 vCPU-minutes."]}}